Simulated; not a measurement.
{"material": "amorphous Ga₂₉Se₅₅S₁₆", "family": "infrared chalcogenide glasses", "design": {"base": "Se", "second": "S", "second_percent": 16, "third": "Ga", "third_percent": 29, "fourth": null, "fourth_percent": 0}, "nominal_atomic_percent": {"Ga": 29.0, "S": 16.0, "Se": 55.0}, "method": "One cell of this glass. A learned potential (a NEP) made a melt of about 100 atoms at 1400 K. The DFT code then cooled it on r²SCAN+rVV10's own forces, from 1200 to 300 K at 14 K/ps under 0.3 GPa, at Γ, with large-core PAW datasets, a cutoff of 300 eV, a smearing of 0.15 eV, steps of 7 fs and a loose convergence of the electrons. It then relaxed the atoms and the volume at 0 K, with its usual datasets. One cell's values scatter about the glass's. The load was chosen to bring six trial glasses near their measured densities when a learned potential cooled them. So fast a quench leaves more disorder than a real glass has, and the composition may really crystallise or unmix. The DFT code calculated the cells in r²SCAN+rVV10 at Γ, without spin. A cell counts as relaxed if no force is over 0.15 eV/Å. A learned potential proposes how the ions follow a strain or a field, and directions in which it slides are pinned. That can leave one cell's modulus a fifth too high. The moduli are Voigt's averages, an upper bound. Neighbours are counted within 0.4 Å of the sum of their covalent radii but not across four-membered rings, and their means are over the atoms. The mean bond length averages each kind of bond's median. The formation energy is from the elements' crystals, in the same build and at the same cutoff but on their own k-meshes, with no correction. The electrons' responses are plain r²SCAN's. ε∞ and the Born charges are by perturbation theory, on a shifted 2×2×2 mesh. The spectrum is the DFT code's, of independent electrons on a 2×2×2 mesh, with the empty bands raised by HSE06's shift. Tauc's line is fitted where α is 100,000 to 400,000 per cm. The index is at 1550 nm, from that spectrum alone. The index leaves out the defects' absorption, below the Tauc gap or under 0.25 eV in r²SCAN. From that cut up to the foot of the range of Tauc's fit, or to 0.2 eV above the cut if that is higher, ε₂ is capped by a curve of Tauc's form, (1 − cut/E)², which is scaled to meet the spectrum there, so that ε₂ falls to zero with no step. That shape is a choice. The cut, and the share of ε₂ that the cap keeps, are the whole glass's. A nearly gapless cell's index can be a fifth from the others'.", "check_against_measurements": "None of these values has been checked against measurements.", "atoms_in_the_cell": {"Ga": 30, "S": 16, "Se": 56}, "density_g_per_cm3": 4.159, "youngs_modulus_gpa": null, "mean_coordination": 2.882, "mean_bond_length_angstrom": 2.388, "formation_energy_ev_per_atom": -0.409, "static_dielectric_constant": 9.227, "refractive_index": 2.425, "tauc_gap_ev": 1.752, "bulk_modulus_gpa": null, "shear_modulus_gpa": null, "electronic_dielectric_constant": 6.249, "hse06_gap_between_levels_at_gamma_ev": 1.67, "failures": [], "structure_relaxed_by_dft": {"cubic_cell_side_angstrom": 14.104, "positions_angstrom": {"Ga": [[11.46, 3.951, 7.815], [9.967, 9.254, 9.889], [8.249, 3.546, 8.202], [11.357, 11.82, 7.856], [6.182, 12.617, 4.126], [2.547, 3.198, 5.474], [2.818, 7.104, 1.731], [5.403, 12.971, 10.911], [9.013, 13.941, 5.904], [9.484, 5.641, 0.345], [11.934, 2.782, 0.539], [12.351, 13.618, 13.086], [0.852, 6.32, 7.384], [9.41, 12.04, 11.084], [7.232, 6.027, 11.094], [10.388, 4.201, 11.321], [3.828, 12.862, 6.893], [6.809, 9.635, 11.91], [13.094, 5.499, 0.63], [8.532, 10.454, 4.467], [2.481, 9.412, 6.706], [12.511, 0.274, 6.333], [2.627, 10.78, 9.494], [13.669, 3.532, 5.561], [4.798, 8.689, 14.059], [4.59, 1.666, 12.235], [10.837, 0.922, 9.503], [1.656, 12.719, 12.484], [1.336, 2.212, 13.221], [3.35, 6.687, 5.477]], "S": [[9.104, 6.953, 2.262], [9.851, 6.278, 3.98], [7.595, 12.153, 5.91], [11.008, 12.771, 5.722], [7.173, 9.033, 0.093], [0.862, 7.536, 9.266], [9.674, 5.197, 7.642], [5.215, 5.821, 10.087], [12.999, 5.376, 6.782], [8.398, 1.32, 4.368], [11.853, 2.977, 9.881], [8.343, 4.857, 4.74], [6.67, 10.537, 3.017], [6.221, 3.828, 7.336], [9.34, 11.412, 8.857], [7.262, 11.886, 11.897]], "Se": [[7.735, 8.301, 10.1], [12.062, 9.475, 3.697], [0.577, 0.312, 5.39], [8.177, 8.44, 5.758], [0.983, 2.044, 7.007], [0.171, 0.428, 11.888], [6.34, 9.14, 6.996], [3.63, 9.291, 1.928], [13.852, 11.002, 4.247], [7.154, 11.226, 0.94], [4.455, 9.517, 11.895], [7.253, 0.195, 2.821], [5.696, 2.09, 0.205], [11.963, 4.351, 2.342], [4.526, 8.855, 5.431], [1.664, 11.573, 7.323], [2.135, 6.457, 12.377], [8.854, 1.057, 8.12], [2.814, 3.086, 11.621], [10.287, 10.71, 2.861], [4.366, 1.792, 5.057], [4.518, 0.987, 7.291], [12.686, 13.724, 8.695], [3.933, 12.198, 4.636], [0.98, 10.882, 11.131], [11.259, 8.228, 8.204], [12.825, 9.984, 7.988], [8.125, 3.798, 10.617], [1.136, 7.846, 5.442], [0.412, 7.36, 1.357], [0.991, 8.28, 13.266], [7.345, 6.211, 13.451], [11.513, 2.444, 5.835], [11.365, 6.399, 11.262], [13.56, 3.809, 13.078], [5.978, 6.384, 2.771], [3.986, 6.236, 13.861], [9.807, 3.374, 13.559], [3.808, 2.782, 1.441], [7.189, 4.362, 3.01], [6.133, 5.921, 8.059], [12.687, 11.236, 13.457], [11.931, 0.516, 1.081], [13.916, 12.612, 2.62], [2.921, 5.032, 7.195], [10.4, 10.135, 12.077], [0.659, 11.595, 0.531], [3.767, 5.55, 3.377], [6.073, 1.051, 10.473], [10.263, 0.101, 11.721], [11.405, 6.941, 13.566], [3.934, 13.306, 12.838], [1.032, 3.967, 3.792], [2.035, 1.253, 1.164], [2.924, 8.33, 8.904], [4.827, 11.604, 8.956]]}}, "notes_on_the_results": {"why_null": "Values of youngs_modulus_gpa, bulk_modulus_gpa and shear_modulus_gpa that aren't known to be sound are left out."}, "run_times": ["melt and quench on a learned NEP in LAMMPS, and an anneal on PET-MAD-S 1.6, of which only 4 hot melts are used here, 6 runs (98 to 102 atoms): 715 to 1,425 s each on 4 vCPUs (AMD EPYC, Intel Xeon).", "r²SCAN+rVV10 dynamics in the DFT code, for one of a quench's four stages, 16 runs (98 to 102 atoms): 238 to 384 s each on one H100.", "r²SCAN+rVV10 relaxation, 4 runs (98 to 102 atoms): 93 to 295 s each on 8 vCPUs (AMD EPYC, Intel Xeon).", "r²SCAN optical spectrum and HSE06 levels in the DFT code, 4 runs (98 to 102 atoms): 130 to 343 s each on 16 vCPUs (AMD EPYC, Intel Xeon).", "r²SCAN+rVV10 elastic constants in the DFT code, with the ions' moves proposed by the learned potential PET-MAD-S 1.6, 4 runs (98 to 102 atoms): 173 to 313 s each on 16 vCPUs (AMD EPYC).", "r²SCAN response to a field in the DFT code, 3 runs (98 to 102 atoms): 20 to 21 s each on one H100.", "r²SCAN+rVV10 force constants in the DFT code, along moves proposed by the learned potential PET-MAD-S 1.6, 3 runs (98 to 102 atoms): 138 to 264 s each on 16 vCPUs (AMD EPYC, Intel Xeon)."]}